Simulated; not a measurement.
{"formula": "Zr4CuSb7", "space_group": "P4bm", "property": "relaxed structure and formation energy", "method": {"name": "r²SCAN", "program": "dft", "known_error": "On compounds other than oxides and halides in our tests, it missed measured formation enthalpies by 0.06 eV per atom and volumes by 1.6% on average. Its competing phases and elements may have used any of our builds. Put on one zero, their energies agreed within 0.13 meV per atom in nine of ten, but about one magnetic run in fifty ended in another state."}, "notes": ["A learned potential took the relaxation's first steps, and DFT finished it. No distortion of lower symmetry was looked for, except any that an order of spins or orbitals brings, so the crystal may be unstable against one.", "The values with spin–orbit coupling rest on a further run, with no atom moved. All the others leave it out.", "The hull is built from a list of measured and predicted phases of these elements, in the same method. Most of those were relaxed by a learned potential and then loosely by DFT, which in a few left the potential's cell as it was.", "In our tests the cohesive energies of 22 transition metals missed by 0.4 eV per atom on average, and a compound carries its elements' errors in proportion.", "The states at the Fermi level are averaged over about 0.1 eV.", "A label such as Zr1 counts that element's sites, in the structure's order.", "The formation energy is relative to ω-Zr (lower in r²SCAN than its usual form), fcc Cu and rhombohedral Sb.", "Our list of phases has no other structure of this formula, so none was compared."], "structure": {"cell": {"a": 11.226, "c": 8.772}, "sites": [["Zr", "2a", 0, 0, 0], ["Zr", "2b", 0.5, 0, 0.0179], ["Zr", "4c", 0.2458, 0.7458, 0.008], ["Zr", "8d", 0.0046, 0.7507, 0.4804], ["Cu", "4c", 0.3743, 0.8743, 0.7408], ["Sb", "2a", 0, 0, 0.3541], ["Sb", "2b", 0.5, 0, 0.3676], ["Sb", "4c", 0.1075, 0.6075, 0.7427], ["Sb", "4c", 0.2529, 0.7529, 0.3592], ["Sb", "8d", 0.0032, 0.249, 0.1273], ["Sb", "8d", 0.1249, 0.1429, 0.7434]], "relaxed_in": "r²SCAN", "before_relaxation": {"source": "a calculated one from the Materials Project", "space_group": "P4bm", "cell": {"a": 11.29, "c": 8.773}, "sites": [["Zr", "2a", 0, 0, 0], ["Zr", "2b", 0.5, 0, 0.0164], ["Zr", "4c", 0.2457, 0.7457, 0.008], ["Zr", "8d", 0.0049, 0.7512, 0.4809], ["Cu", "4c", 0.3741, 0.8741, 0.7492], ["Sb", "2a", 0, 0, 0.3542], ["Sb", "2b", 0.5, 0, 0.3682], ["Sb", "4c", 0.108, 0.608, 0.7434], ["Sb", "4c", 0.2532, 0.7532, 0.3593], ["Sb", "8d", 0.0028, 0.2492, 0.1264], ["Sb", "8d", 0.1248, 0.1428, 0.7444]]}}, "values": {"formation_energy_eV_per_atom": -0.619, "energy_above_hull_meV_per_atom": 0, "cohesive_energy_eV_per_atom": 4.33, "band_gap_eV": 0.0, "states_at_fermi_level_per_eV_per_atom": 0.42, "unenhanced_sommerfeld_coefficient_mJ_per_K2_per_mol_of_atoms": 1.0, "density_g_per_cm3": 7.7, "volume_Å3_per_atom": 23.03, "magnetic_order": "none", "formation_energy_with_spin_orbit_eV_per_atom": -0.619, "band_gap_with_spin_orbit_eV": 0.0, "states_at_fermi_level_with_spin_orbit_per_eV_per_atom": 0.42, "dimensions_of_bonding": 3, "is_polar": true, "nearest_neighbours_Å": {"Cu–Sb": 2.6, "Zr–Sb": 2.96}, "neighbours": {"Zr1": "9 Sb (4 at 3.01, 4 at 3.10 and 1 at 3.11 Å)", "Zr2": "7 Sb (2 at 2.96, 4 at 2.98 and 1 at 3.07 Å) and 2 Cu at 3.15 Å", "Zr3 and Zr4": "8 Sb at 2.97 to 3.20 Å and 1 Cu at 3.05 to 3.11 Å", "Cu": "4 Sb (2 at 2.60 and 2 at 2.63 Å) and 4 Zr (2 at 3.05, 1 at 3.11 and 1 at 3.15 Å)", "Sb1, Sb4 and Sb5": "5 Zr at 2.98 to 3.11 Å and 4 Sb at 3.41 to 3.52 Å", "Sb2": "5 Zr (4 at 2.98 and 1 at 3.07 Å) and 4 Sb at 3.52 Å", "Sb3": "2 Cu at 2.63 Å (99° apart), 4 Zr (1 at 2.96, 2 at 3.04 and 1 at 3.20 Å) and 2 Sb at 3.03 Å", "Sb6": "1 Cu at 2.60 Å, 4 Zr at 2.97 to 3.11 Å and 3 Sb (2 at 3.01 and 1 at 3.03 Å)"}, "shortest_distances_of_other_pairs_Å": {"Zr–Zr": 3.9, "Cu–Cu": 3.99}, "lowest_mixture_of_other_formulas": [{"formula": "Zr5CuSb9", "space_group": "P4/n", "share_of_atoms": 0.938, "formation_energy_eV_per_atom": -0.619, "structure_is_by_analogy": true}, {"formula": "ZrSb", "space_group": "Cmcm", "share_of_atoms": 0.042, "formation_energy_eV_per_atom": -0.814, "structure_is_from": "the Materials Project"}, {"formula": "Cu", "share_of_atoms": 0.021}], "energy_above_that_mixture_meV_per_atom": -5}, "notes_on_the_results": {"notes": ["The relaxed crystal is itself among the listed phases, one from the Materials Project, and the Materials Project or the COD lists a sample in its space group.", "No lower state came from starting with parallel spins."]}, "run_times": {"relaxation_and_ground_state": ["The learned potential PET-MAD, first guess at the structure, which DFT may not use (48 atoms): 19 s on 4 vCPUs (AMD EPYC).", "r²SCAN single point, 5 runs (48 atoms): from 26 s (36 k-points, light settings) to 56 s (36 k-points, spin-polarised, light settings) on 16 vCPUs (AMD EPYC), summing to 3.7 min.", "r²SCAN relaxation (48 atoms, 54 k-points, 6 steps): 83 s on 16 vCPUs (AMD EPYC).", "r²SCAN single point with band energies (48 atoms, 54 k-points, bands at 43 k-points): 99 s on 16 vCPUs (AMD EPYC).", "r²SCAN single point with density of states (48 atoms, 16 k-points, 128-point k-mesh for the density of states): 51 s on 16 vCPUs (AMD EPYC).", "r²SCAN+SOC single point with density of states (48 atoms, 16 k-points, 128-point k-mesh for the density of states): 4.4 min on 16 vCPUs (AMD EPYC).", "Together these used 3.2 vCPU-hours."]}}